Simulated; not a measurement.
{"reaction": "Sc(EtCp)3 → Sc(EtCp)2 + EtCp", "what": "Loss of EtCp from tris(ethylcyclopentadienyl)scandium as a radical, in the gas", "ligands": {"EtCp": "ethylcyclopentadienyl"}, "about": "Each species is calculated as one uncharged molecule in vacuum, in its lowest form found, whatever its form in a real solid, liquid or vapour. Molecules are chosen to fill series, and some have never been made.", "series": ["Loss of EtCp from M(EtCp)3 as a radical, in the gas", "Loss of X from ScX3 as a radical, in the gas"], "method": {"program": "The DFT code, in Gaussian basis sets, with all electrons and scalar relativity (X2C).", "structures": "Shapes, conformers and spins were searched with the learned potential OrbMol-v2. The lowest few of each spin were then relaxed in PBE0-D3(BJ), which also gave the harmonic vibrations. That used x2c-TZVPPall on C and H, and the energies' basis on other atoms.", "energies": "Single points on those structures, each with a search for lower electronic states, in x2c-TZVPPall (quadruple zeta from K on) with added diffuse functions, and with no counterpoise correction. Open shells are unrestricted, and so is a singlet where that lowers it. Each species has the spin that is lowest in ωB97M-V, which is the main method. ωB97M(2) is a double hybrid. Its second-order term can fail badly for a partly filled d shell, above all in the first row.", "thermal_terms": "An ideal gas at 1 bar, of rigid rotors with PBE0-D3(BJ)'s unscaled harmonic vibrations. The entropy of modes under about 100 cm⁻¹ is damped by Grimme's formula. Only one conformer counts, so entropies and free energies of floppy molecules are rough. All the methods share these terms, and the spin–orbit shift.", "charges_and_bond_orders": "Intrinsic charges and spin populations come from the DFT code's own form of intrinsic atomic orbitals, and bond orders are Wiberg–Mayer indices in similar orbitals.", "spin_orbit_coupling": "Only degenerate radicals' first-order lowering is counted, from their PBE0 orbitals, or for a free atom from the DFT code's built-in PBE atom."}, "check_against_measurements": "This reaction counts as unchecked, as the check had too few cases like it. On 30 measured transition metals' bond enthalpies (nearly all to F, Cl or methyl, and none of them to Zr or Hf), ωB97M-V is off by a mean of 18 kJ/mol (4.8%), and passes the marks that were set beforehand.", "check_of_the_search": "Of 139 random reactions that were searched again, with 2.5 times the effort and other random starts, 0 of 263 species and 2 of 32 saddles came out over 4 kJ/mol lower. The largest fall in a barrier was 41 kJ/mol (13%). The reaction enthalpies moved by a mean of 0.1 kJ/mol (0.04%). That leaves out 1 whose repeat hadn't ended.", "products_less_reactants": {"enthalpy_at_298_K_kJ_per_mol": {"ωB97M-V": 295.2, "PBE0-D3(BJ)": 282.6, "r²SCAN-D4": 275.4, "ωB97M(2)": 313.2}, "agreement": "The 4 values agree on its sign. They span 38 kJ/mol, or 13% of ωB97M-V's.", "its_parts_kJ_per_mol": {"ωB97M-V electronic energy": 312.0, "spin–orbit shift": 0.0, "PBE0-D3(BJ) zero-point energy": -17.2, "heating to 298 K": 0.4}, "PBE0-D3(BJ)_entropy_at_298_K_J_per_mol_K": 216, "ωB97M-V_Gibbs_energy_at_1_bar_kJ_per_mol": {"298 K": 231, "500 K": 186, "700 K": 141}, "D3(BJ)_dispersion's_part_of_PBE0's_value_kJ_per_mol": 39.2}, "the_broken_bond_in_PBE0-D3(BJ)": {"ligand": "EtCp", "binds": "by 5 of its 5 possible donor atoms", "distances_Å": {"Sc–C": [2.494, 2.506, 2.561, 2.615, 2.66]}, "sum_of_those_bonds'_orders": 0.97, "ligand's_intrinsic_charge_e": -0.44, "ligand's_Bader_charge_e": -0.61, "electronic_energy_to_part_the_unrelaxed_fragments_kJ_per_mol": 397, "their_relaxation_afterwards_kJ_per_mol": {"the rest": -78, "the ligand": -18}}, "ceilings_on_the_rate": {"method": "A rough ceiling, as no path was searched: the equilibrium constant, times the rate at which the two products would rejoin if every collision of hard spheres 5 Å across did so, and at most kT/h. A barrier to rejoining, a change of spin or the need to line up makes the real rate lower, perhaps by powers of ten. It's the forward rate alone, in the high-pressure limit, so a small molecule at a reactor's pressure can be far slower, and a surface far faster. The rates aren't checked against measurements, and an error of 10 kJ/mol changes one 8-fold at 300 °C. The methods share their entropies, whose error can be tenfold too, and isn't in the spread.", "200 °C": {"log10_of_the_rate_per_s": {"ωB97M-V": -11.5, "PBE0-D3(BJ)": -10.1, "r²SCAN-D4": -9.3, "ωB97M(2)": -13.5}, "spread_across_methods_in_powers_of_ten": 4.2, "in_ωB97M-V": {"set_by": "the products' parting", "ΔH_kJ_per_mol": 294, "log10_of_the_prefactor_of_exp(−ΔH/RT)_per_s": 21.0}}, "300 °C": {"log10_of_the_rate_per_s": {"ωB97M-V": -5.8, "PBE0-D3(BJ)": -4.7, "r²SCAN-D4": -4.0, "ωB97M(2)": -7.4}, "spread_across_methods_in_powers_of_ten": 3.4, "in_ωB97M-V": {"set_by": "the products' parting", "ΔH_kJ_per_mol": 293, "log10_of_the_prefactor_of_exp(−ΔH/RT)_per_s": 20.9}}, "400 °C": {"log10_of_the_rate_per_s": {"ωB97M-V": -1.8, "PBE0-D3(BJ)": -0.8, "r²SCAN-D4": -0.3, "ωB97M(2)": -3.2}, "spread_across_methods_in_powers_of_ten": 2.9, "in_ωB97M-V": {"set_by": "the products' parting", "ΔH_kJ_per_mol": 292, "log10_of_the_prefactor_of_exp(−ΔH/RT)_per_s": 20.9}}}, "species": [{"species": "Sc(EtCp)3", "name": "tris(ethylcyclopentadienyl)scandium", "formula": "C21H27Sc", "spin": "singlet", "starts_relaxed": {"by the learned potential": 52, "by DFT, until clearly higher": 2}, "in_PBE0-D3(BJ)": {"bonds_to_the_centre": [{"ligand": "EtCp", "count": 1, "binds": "by 5 of its 5 possible donor atoms", "distances_Å": {"Sc–C": [2.494, 2.515, 2.555, 2.606, 2.648]}, "sum_of_those_bonds'_orders": 0.96, "ligand's_intrinsic_charge_e": -0.44}, {"ligand": "EtCp", "count": 1, "binds": "by 5 of its 5 possible donor atoms", "distances_Å": {"Sc–C": [2.494, 2.506, 2.561, 2.615, 2.66]}, "sum_of_those_bonds'_orders": 0.97, "ligand's_intrinsic_charge_e": -0.44}, {"ligand": "EtCp", "count": 1, "binds": "by 5 of its 5 possible donor atoms", "distances_Å": {"Sc–C": [2.498, 2.504, 2.565, 2.594, 2.65]}, "sum_of_those_bonds'_orders": 0.96, "ligand's_intrinsic_charge_e": -0.44}], "angles_degrees": {"EtCp–Sc–EtCp": [120]}, "centre's_charge_e": {"intrinsic": 1.32, "Bader": 1.82}, "dipole_moment_D": 0.89, "highest_filled_level_eV": -5.18, "orbital_gap_eV": 3.85, "zero_point_energy_kJ_per_mol": 1108.1, "entropy_at_298_K_J_per_mol_K": 650, "strongest_harmonic_infrared_bands_[cm⁻¹,km/mol]": [[311, 112], [801, 358], [873, 105], [3044, 85], [3123, 105]], "atoms_Å": "Sc 0.000 0.000 0.000; C 0.517 0.600 -2.387; C -0.009 1.810 -1.875; C 0.715 3.115 -1.794; C 0.648 3.890 -3.107; C -1.372 1.589 -1.615; C -1.678 0.251 -1.910; C -0.510 -0.359 -2.415; H 1.532 0.462 -2.725; H 1.763 2.945 -1.530; H 0.291 3.725 -0.992; H -0.388 4.099 -3.379; H 1.093 3.313 -3.920; H 1.181 4.840 -3.032; H -2.051 2.317 -1.200; H -2.644 -0.221 -1.801; H -0.428 -1.375 -2.764; C -0.981 1.872 1.347; C 0.008 1.367 2.230; C 1.205 2.098 2.751; C 1.888 2.997 1.735; C -0.411 0.088 2.627; C -1.616 -0.221 1.975; C -1.988 0.901 1.207; H -0.978 2.852 0.897; H 1.922 1.372 3.144; H 0.898 2.703 3.612; H 2.230 2.426 0.868; H 1.212 3.771 1.370; H 2.756 3.495 2.170; H 0.141 -0.569 3.282; H -2.178 -1.139 2.073; H -2.887 0.993 0.620; C 1.777 -1.687 -1.009; C 2.453 -0.837 -0.116; C 3.610 0.055 -0.437; C 4.902 -0.727 -0.650; C 1.926 -1.088 1.174; C 0.920 -2.064 1.065; C 0.811 -2.416 -0.297; H 1.935 -1.730 -2.075; H 3.752 0.770 0.378; H 3.398 0.647 -1.332; H 5.736 -0.059 -0.873; H 4.797 -1.429 -1.480; H 5.154 -1.306 0.240; H 2.271 -0.621 2.083; H 0.339 -2.480 1.872; H 0.127 -3.142 -0.711"}}, {"species": "Sc(EtCp)2", "name": "bis(ethylcyclopentadienyl)scandium", "formula": "C14H18Sc", "spin": "doublet", "⟨S²⟩_in_ωB97M-V": 0.752, "starts_relaxed": {"by the learned potential": 36, "by DFT, until clearly higher": 3}, "in_PBE0-D3(BJ)": {"bonds_to_the_centre": [{"ligand": "EtCp", "count": 1, "binds": "by 5 of its 5 possible donor atoms", "distances_Å": {"Sc–C": [2.41, 2.432, 2.432, 2.459, 2.472]}, "sum_of_those_bonds'_orders": 1.07, "ligand's_intrinsic_charge_e": -0.51}, {"ligand": "EtCp", "count": 1, "binds": "by 5 of its 5 possible donor atoms", "distances_Å": {"Sc–C": [2.379, 2.417, 2.422, 2.485, 2.488]}, "sum_of_those_bonds'_orders": 1.07, "ligand's_intrinsic_charge_e": -0.49}], "angles_degrees": {"EtCp–Sc–EtCp": [151]}, "centre's_charge_e": {"intrinsic": 1.0, "Bader": 1.46}, "centre's_intrinsic_spin_population": 0.89, "dipole_moment_D": 2.06, "highest_filled_level_eV": -3.36, "orbital_gap_eV": 2.72, "zero_point_energy_kJ_per_mol": 734.0, "entropy_at_298_K_J_per_mol_K": 522, "strongest_harmonic_infrared_bands_[cm⁻¹,km/mol]": [[763, 76], [786, 73], [1037, 47], [3046, 61], [3125, 60]], "atoms_Å": "Sc 0.000 0.000 0.000; C 1.354 1.650 1.221; C 0.098 2.258 1.001; C -0.154 3.510 0.223; C -0.092 4.757 1.099; C -0.867 1.503 1.704; C -0.200 0.437 2.361; C 1.180 0.528 2.060; H 2.292 1.989 0.805; H 0.582 3.594 -0.582; H -1.134 3.450 -0.259; H 0.888 4.852 1.570; H -0.278 5.660 0.513; H -0.837 4.709 1.895; H -1.921 1.734 1.764; H -0.662 -0.302 3.001; H 1.963 -0.116 2.431; C -1.036 -0.249 -2.175; C -0.365 -1.454 -1.847; C -1.015 -2.684 -1.287; C -1.191 -2.516 0.221; C 1.028 -1.187 -1.838; C 1.207 0.175 -2.165; C -0.059 0.750 -2.372; H -2.104 -0.124 -2.283; H -0.406 -3.567 -1.490; H -1.988 -2.853 -1.754; H -1.842 -1.655 0.449; H -0.215 -2.384 0.719; H -1.655 -3.375 0.708; H 1.813 -1.904 -1.649; H 2.155 0.686 -2.250; H -0.252 1.779 -2.640"}}, {"species": "EtCp", "name": "ethylcyclopentadienyl radical", "formula": "C7H9", "smiles": "CCC1=CC=C[CH]1", "spin": "doublet", "⟨S²⟩_in_ωB97M-V": 0.765}], "run_times": ["search over shapes, conformers and spins, with the learned potential OrbMol-v2, 3 runs (16 to 49 atoms): 31 to 934 s each on 4 vCPUs (AMD EPYC).", "PBE0-D3(BJ) relaxations and vibrations, in the DFT code (49 atoms): 878 s on 32 vCPUs (AMD EPYC).", "single points in four functionals, with PBE0's charges and bond orders, in the DFT code (49 atoms): 418 s on 32 vCPUs (AMD EPYC).", "PBE0-D3(BJ) relaxations and vibrations, in the DFT code (33 atoms): 1,770 s on 16 vCPUs (AMD EPYC).", "single points in four functionals, with PBE0's charges and bond orders, in the DFT code (33 atoms): 569 s on 16 vCPUs (AMD EPYC).", "PBE0-D3(BJ) relaxations and vibrations, in the DFT code (16 atoms): 40 s on 8 vCPUs (AMD EPYC).", "single points in four functionals, with PBE0's charges and bond orders, in the DFT code (16 atoms): 56 s on 8 vCPUs (AMD EPYC).", "PBE0-D3(BJ) single points of the two unrelaxed fragments, in the DFT code (33 atoms): 34 s on 16 vCPUs (AMD EPYC)."]}